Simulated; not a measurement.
{"formula": "Cu(O2)F", "space_group": "C222_1", "property": "plasma frequency and Fermi velocity", "method": {"name": "r²SCAN+rVV10", "program": "The DFT code and BoltzTraP2 26.3.1", "known_error": "In our tests on 28 metals, its plasma frequencies missed the measured ones by 13% in the median and were mostly too high, most of all in the magnets Fe and FeSn, at 1.7 and 2.6 times the measured."}, "notes": ["BoltzTraP2 interpolated the bands from 1015 irreducible k-points. The sums over the Fermi surface are at 300 K, without spin–orbit coupling. The plasma frequency is Drude's, unscreened. All electrons are taken to have one mean free path λ, which isn't calculated. Correlations that make electrons heavier are left out.", "The remaining notes are on the crystal's structure and ground state.", "r²SCAN+rVV10 puts Cu's and Ag's filled d levels too high, so such a compound's gap is typically 0.8 to 1.5 eV too narrow, and can close."], "caution": "Some of these results are doubtful; see the notes after them.", "values": {"plasma_frequency_eV": 1.12, "rms_fermi_velocity_1e5_m_per_s": 2.03, "resistivity_times_mean_free_path_1e-16_ohm_m2": 83.3, "lowest_plasma_frequency_eV": 1.01, "highest_plasma_frequency_eV": 1.21, "resistivity_times_mean_free_path_along_best_axis_1e-16_ohm_m2": 64.5, "resistivity_times_mean_free_path_along_worst_axis_1e-16_ohm_m2": 107}, "structure": {"cell": {"a": 5.737, "b": 6.263, "c": 4.546}, "sites": [["Cu", "4b", 0, 0.2145, 0.25], ["O", "8c", 0.1361, 0.3974, 0.9781], ["F", "4a", 0.1224, 0, 0]], "relaxed_in": "r²SCAN+rVV10", "starting_structure": "a calculated one from the Open Quantum Materials Database"}, "ground_state": {"method": "r²SCAN+rVV10", "program": "dft", "energy_above_hull_meV_per_atom": 129, "magnetic_order": "none"}, "notes_on_the_results": {"notes": ["The plasma frequency is 1.21 eV along a, 1.13 along c and 1.01 along b, with a root mean square of 1.12. On their own k-mesh, these sums have 0.12 states per eV and atom at the Fermi level.", "The resistivity times λ is 64.5 × 10⁻¹⁶ Ω m² along a, 89.6 along c and 107 along b, with a harmonic mean of 83.3.", "In this method it has few carriers, whose number rests on a slight overlap of the bands, so these figures are only rough.", "The remaining notes are on the crystal's structure and ground state.", "The crystal's relaxation began in space group P2_1 with 8 atoms in the primitive cell, and ended within 0.03 Å of the higher symmetry of space group C222_1.", "The crystal's strongest bonds, judged by their lengths, formed layers before its relaxation, and now form a three-dimensional network.", "Another structure of this formula, one from the Materials Project in space group Pmn2_1, lies 8 meV per atom below the crystal."]}, "run_times": {"this_property": ["r²SCAN+rVV10 single point with band energies, 5 runs (8 atoms, 600 k-points): from 9 s (bands at 164 k-points) to 16 s (bands at 1,015 k-points) on 16 vCPUs (AMD EPYC), summing to 60 s.", "BoltzTraP2, band interpolation and Boltzmann transport, 3 runs (8 atoms, 4 bands): from 4 s (164 irreducible k-points) to 9 s (1,015 irreducible k-points) on 4 vCPUs (AMD EPYC), summing to 17 s.", "Together these used 17 vCPU-minutes."]}}